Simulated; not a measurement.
{"formula": "LiSCN", "space_group": "Pnma", "property": "band gap", "method": {"name": "HSE06, without phonons or spin–orbit coupling, but for the values that name the coupling", "program": "dft"}, "notes": ["HSE06's band edges were sought on its k-mesh, at points where the ground state's bands lie at or near their edges, and where its own levels pointed to a narrower gap. So a place that symmetry doesn't fix is usually taken from those bands, and is only rough.", "Coordinates of k are in the reciprocal axes of the conventional cell."], "values": {"band_gap_eV": 4.68, "gap_type": "indirect", "valence_top_at": "Γ", "conduction_bottom_at": "near k = (0, 0.44, 0.28)", "least_direct_gap_eV": 4.99, "least_direct_gap_at": "near k = (0.05, 0, 0.44)", "band_gap_with_spin_orbit_eV": 4.68}, "structure": {"cell": {"a": 12.436, "b": 3.668, "c": 5.292}, "sites": [["Li", "4c", 0.0929, 0.25, 0.0463], ["C", "4c", 0.3892, 0.25, 0.114], ["N", "4c", 0.4412, 0.25, 0.3008], ["S", "4c", 0.3154, 0.25, 0.862]], "relaxed_in": "r²SCAN", "starting_structure": "a calculated one from the Materials Project"}, "ground_state": {"method": "r²SCAN", "program": "dft", "energy_above_hull_meV_per_atom": 122, "band_gap_eV": 3.95, "magnetic_order": "none"}, "notes_on_the_results": {"notes": ["Spin–orbit coupling doesn't change the gap in r²SCAN on this structure, and so is taken not to change HSE06's."], "on_the_method": {"known_error": "In our tests on crystals other than halides to which it gave 4 to 6 eV, HSE06 missed 14 measured band gaps by 0.4 eV on average, nearly always too narrow, and 28 edges of absorption by as much, either way."}}, "run_times": {"this_property": ["HSE06 single point with band energies (16 atoms, 30 k-points, bands at 11 k-points): 12 s on 16 vCPUs (AMD EPYC).", "r²SCAN+SOC single point with band energies (16 atoms, 40 k-points, with a search for the band edges over many further k-points): 7 s on 16 vCPUs (AMD EPYC).", "Together these used 5.1 vCPU-minutes.", "Of these, the runs added for a study of the band edges with spin–orbit coupling (methods run: r²SCAN+SOC) used 1.9 vCPU-minutes.", "A calculation may also rest on runs that weren't added for it."]}}